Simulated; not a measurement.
{"formula": "Hf4Ir3Zn", "space_group": "I4/mmm", "property": "Mössbauer parameters", "of": {"nucleus": "193Ir"}, "method": {"name": "r²SCAN", "program": "dft", "known_error": "These runs use's own PAW data, which differ from the ground state's."}, "notes": ["Spin–orbit coupling is left out, which can move the gradients at and beside Hf and Ir. In our tests it moved some heavy elements' by next to nothing, and Bi's in Bi₂Se₃ by over half."], "values": {"sites": {"Ir1": {"isomer_shift_mm_per_s": 1.82, "quadrupole_splitting_mm_per_s": 2.7, "Vzz_1e21_V_per_m2": 17.5, "asymmetry": 0, "Vzz_axis": "along c"}, "Ir2": {"isomer_shift_mm_per_s": 1.85, "quadrupole_splitting_mm_per_s": -2.21, "Vzz_1e21_V_per_m2": -14.4, "asymmetry": 0, "Vzz_axis": "along c (towards a neighbouring Zn)"}}, "mean_isomer_shift_mm_per_s": 1.84}, "structure": {"cell": {"a": 4.639, "c": 13.271}, "sites": [["Hf", "8g", 0, 0.5, 0.1252], ["Ir", "2a", 0, 0, 0], ["Ir", "4e", 0, 0, 0.2748], ["Zn", "2b", 0, 0, 0.5]], "relaxed_in": "r²SCAN", "starting_structure": "a calculated one from the Alexandria database"}, "ground_state": {"method": "r²SCAN", "program": "dft", "energy_above_hull_meV_per_atom": 64, "magnetic_order": "none"}, "notes_on_the_results": {"notes": ["The parameters are for atoms at rest. Velocities are for the γ ray of 73 keV. The splitting has the sign of eQVzz, for the ground level's tabulated quadrupole moment Q of +751 mb (Stone, IAEA, INDC(NDS)-0833, 2021). A site's number counts its element's sites in the structure's order.", "By Löwdin's projections in the DFT code, Ir1's d orbitals hold 8.01 electrons, and dxy + dx²−y² − (dxz + dyz)/2 − dz² is −0.06, with z along the axis of Vzz; Ir2's d orbitals hold 8.00 electrons, and dxy + dx²−y² − (dxz + dyz)/2 − dz² is −0.06, with z along the axis of Vzz. These counts move charge from anions to cations, so they compare only between sites with like neighbours, and to about 0.03 electron. A positive imbalance makes Vzz more positive, but uneven p orbitals, which aren't counted, often outweigh it.", "The isomer shift is against Ir metal, from the density at the nucleus by a straight line that is fitted to the measured shifts of 7 sites. So few sites make the known error itself unsure, and five of them are complex ions, which we calculated in salts of our own choice."]}, "run_times": {"this_property": ["r²SCAN single point with electric field gradients (8 atoms, 3,087 k-points): 94 s on 4 vCPUs (Intel Xeon).", "r²SCAN single point with electric field gradients on a coarser k-mesh as a check (8 atoms, 1,600 k-points): 62 s on 4 vCPUs (Intel Xeon).", "r²SCAN single point (8 atoms, 800 k-points): 31 s on 4 vCPUs (Intel Xeon).", "Together these used 12 vCPU-minutes."]}}